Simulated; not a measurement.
{"material": "amorphous Ge₂₇As₂₀Te₅₃", "nominal_atomic_percent": {"As": 20.0, "Ge": 27.0, "Te": 53.0}, "how_its_cells_were_made": "A learned potential (a NEP) cooled 6 melts of about 100 atoms (starting temperature 1200 K) at 0.7 K/ps, under 0.3 GPa, and another, PET-MAD, annealed them. VASP, in r²SCAN+rVV10 without spin, then relaxed each glass's atoms and volume at 0 K. The melts were cooled under a load, which was chosen to bring six trial glasses near their measured densities. So fast a quench leaves more disorder than a real glass has, and the composition may really crystallise or unmix.", "cell": "Number 4 of 6. One cell's values scatter about the glass's.", "atoms_in_the_cell": {"As": 20, "Ge": 27, "Te": 53}, "structure": {"method": "A learned potential's quench, last relaxed in r²SCAN+rVV10 by our DFT code.", "cubic_cell_side_angstrom": 14.641, "positions_angstrom": {"As": [[5.53, 10.74, 9.48], [9.19, 10.33, 9.57], [4.32, 7.55, 10.81], [1.93, 12.9, 9.29], [12.8, 0.26, 4.02], [6.0, 10.96, 14.58], [5.33, 11.86, 7.26], [10.3, 1.93, 2.55], [12.97, 13.01, 2.41], [7.87, 8.52, 8.5], [11.62, 13.63, 5.74], [8.78, 2.83, 0.86], [0.25, 14.44, 1.45], [5.62, 7.17, 6.11], [13.62, 6.17, 7.74], [1.55, 4.95, 12.46], [2.18, 13.11, 4.35], [1.39, 3.88, 0.06], [7.88, 13.9, 4.74], [7.45, 11.85, 10.53]], "Ge": [[2.35, 5.63, 1.67], [3.81, 12.08, 10.67], [12.82, 14.29, 12.74], [4.86, 2.72, 12.98], [9.68, 10.2, 1.06], [5.81, 4.95, 7.32], [10.62, 6.16, 3.08], [7.31, 13.35, 7.11], [10.61, 4.87, 13.55], [7.36, 1.71, 4.6], [11.42, 9.81, 4.13], [2.18, 0.64, 12.26], [13.14, 1.4, 0.59], [0.32, 4.54, 4.52], [3.59, 6.35, 12.91], [9.38, 7.34, 6.92], [1.28, 9.23, 10.16], [8.3, 6.69, 10.26], [0.45, 0.25, 5.01], [5.93, 13.09, 3.36], [9.55, 14.44, 9.56], [1.45, 1.62, 7.05], [13.18, 14.43, 8.78], [0.78, 9.88, 1.84], [7.52, 10.57, 12.64], [2.43, 5.29, 5.51], [12.88, 7.03, 11.47]], "Te": [[2.49, 12.0, 1.81], [3.09, 1.78, 0.08], [7.28, 0.81, 8.62], [2.88, 4.13, 7.73], [10.47, 2.04, 10.96], [4.78, 10.76, 3.76], [14.36, 6.57, 13.56], [0.3, 13.04, 13.8], [9.54, 3.17, 4.77], [3.11, 7.78, 5.68], [9.97, 11.21, 13.31], [6.73, 10.23, 5.71], [13.65, 10.68, 14.55], [6.98, 8.03, 12.33], [3.99, 4.36, 3.51], [11.95, 7.94, 6.7], [0.23, 1.58, 9.47], [5.33, 2.55, 6.09], [9.99, 11.87, 3.0], [6.61, 2.1, 2.06], [4.63, 13.65, 12.61], [2.62, 10.27, 12.19], [12.43, 12.82, 10.66], [12.3, 3.49, 1.93], [11.15, 0.97, 7.56], [6.91, 1.25, 12.45], [3.26, 7.79, 0.45], [11.05, 14.49, 0.01], [7.32, 9.16, 1.34], [13.87, 2.07, 12.77], [14.0, 11.02, 3.99], [8.89, 5.51, 1.02], [1.19, 2.36, 3.4], [1.96, 6.8, 9.63], [8.65, 4.9, 7.52], [5.63, 4.99, 13.89], [13.73, 12.59, 6.99], [10.6, 7.43, 12.65], [4.01, 0.23, 3.73], [13.32, 9.3, 10.27], [2.05, 10.56, 8.04], [9.55, 11.9, 7.5], [5.74, 5.4, 10.03], [12.52, 5.03, 9.82], [3.33, 2.7, 10.92], [3.37, 14.45, 7.76], [8.83, 7.84, 4.35], [13.15, 4.03, 6.27], [8.5, 3.74, 11.85], [0.06, 6.45, 2.79], [11.6, 8.42, 1.69], [6.27, 6.11, 3.79], [6.9, 13.25, 0.9]]}}, "density": {"method": "The volume that VASP's r²SCAN+rVV10 gave after the learned potential's quench.", "known_error": "It was about 4% under the measured density in 32 chalcogenide glasses and films.", "g_per_cm3": 5.41}, "thermal_conductivity": {"method": "Calculated by the harmonic theory of Allen and Feldman, in r²SCAN+rVV10 without spin, by our plane-wave PAW DFT code. That relaxed the cell's atoms again at its volume, to 0.003 eV/Å, and found its force constants by perturbation theory, at 300 eV and Γ. They were interpolated to 4×4×4 wavevectors. The long-ranged forces of the Born charges are left out in this cell, where the filled and empty levels at that k-point, which may be a defect's, lie within 0.5 eV, and the levels there are smeared by 0.05 eV. A mode's diffusivity sums its couplings to the others by the heat flux, and we gave that sum's delta function a Gaussian's standard deviation of 0.32 meV, which is four spacings of the lower half of the modes. The modes have Bose–Einstein statistics, and the structure is frozen at every temperature. Anharmonicity, the long free paths of sound waves, any electrons' heat and a film's interfaces are left out.", "known_error": "It usually reads low, and it failed its check on changes. For about 35 chalcogenide glasses and films at room temperature, it gave a median of about 0.75 of the measured value, and 0.6 to 1.15 for eight in ten. Most bulk selenides read about 0.7, as did Ge₂Sb₂Te₅, the best-measured film, while one laboratory's films and two Te-rich glasses mostly read high. It followed the changes among bulk Ge–Ga–Se glasses, but among like tellurides it did worse than assuming none. Other temperatures are unchecked, and many such glasses soften or crystallise below 600 K.", "at_300_k_w_per_m_k": 0.147, "along_x_y_and_z_at_300_k_w_per_m_k": [0.144, 0.134, 0.162], "by_temperature_w_per_m_k": {"100 K": 0.138, "150 K": 0.143, "200 K": 0.145, "250 K": 0.146, "300 K": 0.147, "400 K": 0.147, "500 K": 0.148, "600 K": 0.148}}, "run_times": ["r²SCAN+rVV10 relaxation, perturbation theory and Allen–Feldman sums in our DFT code (100 atoms): 1,086 s on 16 vCPUs (AMD EPYC)."]}